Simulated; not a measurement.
{"formula": "Si", "space_group": "Cmcm", "property": "point defect", "of": {"defect": "Si vacancy", "site": ["Si", "8f", 0, 0.0287, 0.0906]}, "method": {"name": "r²SCAN supercell at one k-point, searched from several starting structures in PBEsol, corrected for its size, and set against HSE06's band edges", "program": "VASP 6.6.1, with our DFT code for the band edges and the permittivity, and pydefect 0.10.1 for the correction", "known_error": "This sort of defect wasn't checked systematically, but donors' levels deeper than 0.1 eV were 0.4 eV from measured ones on average, and anion vacancies' 0.6 eV; formation energies were 0.5 eV off for Schottky and Frenkel pairs, nearly all in halides, and a like calculation of neutral oxygen vacancies was 0.8 eV off."}, "notes": ["In silicon so small a cell misses the pairing of the vacancy's bonds, so +1 comes out stable, which it isn't, and in r²SCAN the levels were 0.4 eV off."], "caution": "Some of these results are doubtful; see the notes after them.", "structure": {"cell": {"a": 3.83, "b": 10.719, "c": 12.685}, "sites": [["Si", "8f", 0, 0.0287, 0.0906], ["Si", "8f", 0, 0.2427, 0.0549], ["Si", "8f", 0, 0.4287, 0.1573]], "relaxed_in": "r²SCAN", "starting_structure": "a calculated one from the Materials Project"}, "values": {"host_band_gap_eV": 1.03, "stable_charges": [0, -1], "transition_levels": [{"charges": "0/-1", "above_valence_band_eV": 0.71, "below_conduction_band_eV": 0.32}], "formation_energy_with_fermi_level_at_valence_band_top_eV": {"+1": 3.75, "0": 3.7, "-1": 4.42, "-2": 5.64, "-3": 7.14}, "formation_energy_with_fermi_level_in_mid_gap_eV": 3.7, "growth_for_these_energies": {"favours_the_defect": "most", "chemical_potentials_from_elements_at_0_K_eV": {"Si": 0.0}, "in_equilibrium_with": ["the phases into which the crystal would decompose, in its place"]}, "unpaired_electrons": {"0": 0, "-1": 1}, "capture_of_a_carrier": {"charge_before": -1, "captures": "hole", "zero_phonon_line_eV": 0.71, "relaxation_energy_eV": 0.11, "mean_phonon_energy_meV": 31, "huang_rhys_factor": 3.6, "classical_barrier_to_nonradiative_capture_eV": 0.82, "emission_peak_if_radiative_eV": 0.6, "emission_width_at_300_K_eV": 0.19}}, "ground_state": {"method": "r²SCAN", "program": "our DFT code", "energy_above_hull_meV_per_atom": 110, "magnetic_order": "none"}, "notes_on_the_results": {"notes": ["Charges from +2 to −4 were calculated, in a supercell of 60 atoms whose images lie 10.7 Å apart. There, at one mean-value k-point, away from Γ, VASP relaxed 24 defect structures with PBEsol, and then, with r²SCAN, the best at each charge that the defect held. A relaxation stops, often at its first step in the second functional, once it is predicted to gain under 4 meV more in the first or 8 meV in the second, and that gain is counted. One that runs out of steps may have up to 50 meV left. The size correction (after Kumagai and Oba) uses a static permittivity of 10.4 to 12.9 by axis. Of three sites it is on the one that is lowest at a charge of 0, by 0.18 and 0.33 eV in PBEsol. Its other charges were started only there, and on another site its levels may differ.", "Aligned by the mean electrostatic potential, HSE06's valence-band top lies 0.24 eV below r²SCAN's, and its conduction-band bottom 0.08 eV above r²SCAN's, whose gap is 0.71 eV with the supercell's settings. Unless it is said below, a deep level stays put while those edges move, so its depth changes by that edge's shift.", "No positive state was found to be stable in the gap (though the crossing (+1/0) lies only 0.05 eV inside the valence band).", "At a charge of 0, its 4 nearest Si (at first 2.34 to 2.38 Å away) move by 0.1 to 0.3 Å inwards. At a charge of −1, with one unpaired electron and 52% of the atoms' spin on two Si, its 4 nearest Si (at first 2.34 to 2.38 Å away) move by 0.1 to 0.4 Å inwards.", "These energies put the crystal 110 meV per atom above its competing phases of other formulas, so it is taken as level with them, which narrows the chemical potentials' range or fixes them.", "At a charge of −1 the defect can capture a hole from the valence-band top, which frees 0.71 eV. The atoms then move, by 2.0 amu^½ Å in mass-weighted distance, and give 0.11 eV to phonons, so the emission peaks at 0.60 eV. By the forces that set off that motion, the phonons' mean energy is 31 meV, and so the Huang–Rhys factor is 3.6. That makes the band 0.14 eV wide at half its height in the cold, and 0.19 eV at 300 K. The two states' parabolas cross 0.82 eV up, which is the classical barrier to capture without light. Any error in HSE06's gap passes into these energies. Stiff modes rule the phonons' mean energy, so the Huang–Rhys factor is a lower bound. In our tests in GaN, this method's emission peaks were 0.15 to 0.9 eV too low.", "These numbers aren't settled, and are only for information. With the Fermi level at the valence-band top, the formation energy came out at 4.59 eV at a charge of +2 and 8.97 eV at −4.", "No growth is in equilibrium with so unstable a crystal. Its own atoms' chemical potentials are on average 0.11 eV higher than those that are used, and one element's may be several times that, which would shift the formation energies, but not the levels.", "The size correction reaches 1.7 eV, so the energy at a charge of −3 is less sure.", "The remaining notes are on the crystal's structure and ground state.", "Another structure of this formula, a measured one (COD 4104917) in space group Fd-3m, lies 110 meV per atom below the crystal.", "At its size, the gap in r²SCAN is typically 20 to 40% too narrow, by our tests, and can be under half the real one."]}, "run_times": {"this_property": ["Our DFT code, r²SCAN single point (12 atoms, 40 k-points): 6 s on 4 vCPUs (AMD EPYC).", "Our DFT code, HSE06 single point with band energies (12 atoms, 96 k-points, bands at 2 k-points): 2.2 min on 16 vCPUs (AMD EPYC).", "Our DFT code, r²SCAN single point with band energies (12 atoms, 96 k-points, bands at 4 k-points): 9 s on 4 vCPUs (AMD EPYC).", "Our DFT code, r²SCAN DFPT Γ-point phonons, permittivity and Born charges with their ground state (12 atoms, 180 k-points, 640-point k-mesh for the density and further k-points of its own for the field's response): 2.1 min on 16 vCPUs (AMD EPYC).", "pydefect, finite-size charge corrections, 26 runs: 2 to 3 s each on 4 vCPUs (AMD EPYC), summing to 63 s.", "Its runs, timed or not, include those on the perfect crystal, and any on an element, but not those behind its hull of competing phases."]}}